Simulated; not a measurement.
{"formula": "YUC2", "space_group": "R-3m", "property": "orbital make-up of the electronic states", "method": {"name": "r²SCAN, with Löwdin's projections of the states", "program": "our DFT code", "known_error": "In our tests on 61 crystals, our DFT code and VASP agreed within 0.05 eV on a centre and 1 point on a share nine times in ten, but another choice of orbitals often changes a share by 10 to 60% of itself, and typically moves a centre by 0.1 eV, or by 0.3 for an early metal's d and 0.7 for a metal's p."}, "notes": ["Our DFT code projects the states on free atoms' orbitals, made orthogonal by Löwdin's method, and our own script averages over energy, so counts and shares are approximate.", "A shell's centre is the mean energy of the middle 80% of its filled states, over all its element's atoms, and its marks are the means around their 10% and 90% points. Its count includes its share of the bonds, so a formally empty shell has one too.", "Energies are from the Fermi level, and states are counted down to −12 eV, or −17 for Y 4d, U 6d and C 2p. A shell may have gaps between its marks, so its centre is a mean and needn't be a level. Weight in a distant band can pull a mark far out, and the centre too.", "In reality the 5f states of U are much changed by spin–orbit coupling and by correlation, which are left out, so their figures are only a rough guide.", "Densities of states are of both spins, and are converged to about 5%, except beside narrow peaks and in dips. Those at the Fermi level are averaged over about 0.1 eV, so beside a steep edge they take in its tail.", "The rest of the states lies in shells that aren't named, such as most elements' outer s, or in no orbital, as between the atoms. Most metals' empty p shells aren't projected on, so their neighbours' counts and shares take in part of that weight.", "The d shells of Y and U are wide enough to take in part of the neighbours' states, so their weight in the filled states and at the Fermi level can be too high.", "The remaining notes are on the crystal's structure and ground state.", "A partly filled 5f shell has several states in r²SCAN, and a calculation can end in one that is up to 0.1 eV per atom above the lowest, with another gap and another ranking of the magnetic orders. In our tests, r²SCAN's volumes for metals with moments on uranium ran from 4% too small to 7% too large. In our tests against measurement, r²SCAN bound uranium's carbides too weakly, by 0.05 to 0.3 eV per atom, and most where they have least carbon.", "DFT can miss strong correlation in the 5f bands of uranium, so the real states at the Fermi level may be quite different.", "r²SCAN can give a metal moments that are too large, or that the real one lacks, and can choose the wrong order."], "caution": "The crystal's structure or ground state is in some doubt; see the notes after the results.", "values": {"filled_shells": {"Y 4d": {"electrons_per_atom": 1.7, "centre_eV": null, "lower_mark_eV": null, "upper_mark_eV": -0.5}, "U 6d": {"electrons_per_atom": 2.7, "centre_eV": null, "lower_mark_eV": null, "upper_mark_eV": -1.0}, "U 5f": {"electrons_per_atom": 2.5, "centre_eV": -1.0, "lower_mark_eV": -3.0, "upper_mark_eV": -0.1}, "C 2p": {"electrons_per_atom": 3.1, "centre_eV": -1.74, "lower_mark_eV": -3.2, "upper_mark_eV": -0.7}}, "states_at_the_fermi_level_per_eV_per_atom": 0.36, "mean_states_per_eV_per_atom_in_ranges_from_the_fermi_level": {"−1.5 to 0 eV": 1.03, "−0.3 to 0 eV": 0.76, "0 to 0.3 eV": 0.21, "0 to 1.5 eV": 1.15}, "shares_at_the_fermi_level_percent": {"U 5f": 74, "Y 4d": 12, "C 2p": 8, "U 6d": 5, "the rest": 2}, "states_at_the_fermi_level_per_eV_per_atom_of_its_element": {"Y 4d": 0.17, "U 6d": 0.066, "U 5f": 1.06, "C 2p": 0.059}}, "structure": {"cell": {"a": 3.589, "c": 17.323}, "sites": [["Y", "3a", 0, 0, 0], ["U", "3b", 0, 0, 0.5], ["C", "6c", 0, 0, 0.2399]], "relaxed_in": "r²SCAN", "starting_structure": "a calculated one from the Alexandria database"}, "ground_state": {"method": "r²SCAN", "program": "our DFT code", "energy_above_hull_meV_per_atom": 0, "magnetic_order": "antiferromagnetic"}, "notes_on_the_results": {"notes": ["Part of Y 4d lies far down, among the s bands, which pull its lower mark down to −8.6 eV, and can pull its centre too, which comes out at −2.37 eV, so neither is given as a value.", "Part of U 6d lies far down, among the s bands, which pull its lower mark down to −9.5 eV, and can pull its centre too, which comes out at −3.41 eV, so neither is given as a value.", "Within 1.5 eV of the Fermi level the density of states, per eV and atom and averaged over about 0.1 eV, is highest (2.36) at +1.20 eV. Within 1.5 eV of the Fermi level it is lowest (0.20) at +0.15 eV.", "The remaining notes are on the crystal's structure and ground state.", "The ground state's moments on uranium are the spins alone, without the orbital moments that spin–orbit coupling brings. The real moments on uranium, and their order, may be quite different, and in many such metals they vanish."]}, "run_times": {"this_property": ["Our DFT code, r²SCAN single point with density of states (16 atoms, 180 k-points, 1,188-point k-mesh for the density of states, spin-polarised): 2.1 min on 16 vCPUs (Intel Xeon)."]}}